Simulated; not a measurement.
{"formula": "InSb(P2O7)2", "space_group": "Pna2_1", "property": "vacancy", "of": {"defect": "Sb vacancy", "charge": 0}, "method": {"name": "r²SCAN supercell, relaxed in a fixed cell", "program": "dft", "known_error": "In 25 pure metals the vacancy's energy was 0.3 eV from the measured one on average and up to 1.1 eV off, and five vacancies other than O's in compounds with a gap were 0.2 to 1.1 eV too low; no alloy or metallic compound was checked, and of magnetic compounds only two oxides, whose O vacancies were 0.3 and 0.9 eV too high."}, "notes": ["Only the neutral defect was calculated, though in a crystal with a gap a charged one may cost less.", "The values leave out spin–orbit coupling.", "The remaining notes are on the crystal's structure and ground state.", "The gap in r²SCAN is typically 20 to 30% too narrow, by our tests."], "values": {"formation_energy_with_its_atom_put_in_its_element_eV": null, "element_as": null, "change_of_net_moment_muB": null}, "structure": {"cell": {"a": 7.955, "b": 16.154, "c": 7.999}, "sites": [["In", "4a", 0.0167, 0.1261, -0.0008], ["Sb", "4a", 0.0191, 0.3773, 0.5012], ["P", "4a", 0.0885, 0.5672, 0.6245], ["P", "4a", 0.0962, 0.8136, 0.897], ["P", "4a", 0.1064, 0.3294, 0.8858], ["P", "4a", 0.1252, 0.0753, 0.5965], ["O", "4a", 0.0053, 0.3216, 0.7183], ["O", "4a", 0.0206, 0.4101, 0.9675], ["O", "4a", 0.0194, 0.0042, 0.5418], ["O", "4a", 0.0346, 0.4244, 0.2741], ["O", "4a", 0.0547, 0.1586, 0.5108], ["O", "4a", 0.068, 0.2559, 0.9926], ["O", "4a", 0.0742, 0.7194, 0.8857], ["O", "4a", 0.1006, 0.855, 0.7317], ["O", "4a", 0.1279, 0.4746, 0.5991], ["O", "4a", 0.1428, 0.094, 0.7788], ["O", "4a", 0.1972, 0.567, 0.0174], ["O", "4a", 0.2126, 0.8519, 0.3611], ["O", "4a", 0.2433, 0.3297, 0.496], ["O", "4a", 0.2461, 0.6163, 0.637]], "relaxed_in": "r²SCAN", "starting_structure": "a calculated one from the Materials Project"}, "ground_state": {"method": "r²SCAN", "program": "dft", "energy_above_hull_meV_per_atom": 0, "magnetic_order": "none"}, "notes_on_the_results": {"notes": ["Its energy isn't settled. With the atom put back, the supercell doesn't return to the crystal's state, but stays 5.91 eV above it. In a supercell of 160 atoms that repeats every 11.3 Å, the calculation gave 12.49 eV for the vacancy, against rhombohedral Sb (space group R-3m). Relaxed again without the vacancy, the supercell stays 5.91 eV above the undistorted crystal, so the vacancy is set against the undistorted one, with only 0.05 eV taken off for that. The cell's net moment changed by 1.00 μB. A lone vacancy's energy in this crystal may be very different, so nothing here counts as a value. A learned potential (PET-OMat) gave DFT its first guess. Ten further starting structures for DFT had a new bond or two between the vacancy's anions, or one anion moved into the empty site. Those gave no clearly lower form."]}, "run_times": {"this_property": ["Choice of a supercell: 2 s on 16 vCPUs (AMD EPYC).", "The learned potential PET-OMat, relaxations of a supercell with a vacancy (159 atoms, 1 defect position): 14 min on 16 vCPUs (AMD EPYC).", "r²SCAN relaxation in a fixed cell, 27 runs (4 k-points): from 1.9 min (159 atoms, 13 steps) to 8.5 min (159 atoms, spin-polarised, 22 steps) on 16 vCPUs (AMD EPYC), summing to 1.7 h.", "r²SCAN single point, 31 runs: from 25 s (80 atoms, 16 k-points) to 2.6 min (159 atoms, 8 k-points, spin-polarised) on 16 vCPUs (AMD EPYC), summing to 45 min.", "Together these used 42 vCPU-hours.", "Its runs, timed or not, include those on the perfect crystal, but not any shared ones behind its element's energy."]}}